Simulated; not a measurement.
{"formula": "LaNi4Au8", "space_group": "I4/mmm", "property": "Bader charges", "method": {"name": "r²SCAN, with Bader's analysis of the density", "program": "our DFT code", "known_error": "In our tests on over 100 crystals, our DFT code's and VASP's mean charges of an element differed by 0.01 e in the median, and by about 0.3 e at most, in perchlorates, where our DFT code's match a calculation with all the electrons."}, "notes": ["Sites are numbered by element in the order of the structure's list, and are given only where an element's atoms differ by 0.05 e or more.", "A Bader charge is not an oxidation state: in a salt it's usually smaller, and in an alloy it also counts how the atoms share the space.", "Our own script averages the atoms' charges, and gives any maximum of the density on a bond between two like atoms of a non-metal or metalloid to those atoms.", "Electrons between the atoms, as in an electride, count as an atom's unless the density has a maximum there.", "The values leave out spin–orbit coupling."], "caution": "The crystal's structure or ground state is in some doubt; see the notes after the results.", "structure": {"cell": {"a": 9.049, "c": 5.277}, "sites": [["La", "2a", 0, 0, 0], ["Ni", "8f", 0.25, 0.25, 0.25], ["Au", "8i", 0.3368, 0, 0], ["Au", "8j", 0.2781, 0.5, 0]], "relaxed_in": "r²SCAN", "starting_structure": "a calculated one from the Alexandria database"}, "values": {"mean_charges_e": {"La": 1.78, "Ni": 0.25, "Au": -0.35}, "charges_of_unlike_sites_e": {"Au1": -0.3, "Au2": -0.39}, "mean_basin_volumes_Å3": {"La": 19.2, "Ni": 11.4, "Au": 18.9}}, "ground_state": {"method": "r²SCAN", "program": "our DFT code", "energy_above_hull_meV_per_atom": 42, "magnetic_order": "antiferromagnetic", "kind_of_order_is_decided_in_this_method": false}, "notes_on_the_results": {"notes": ["The remaining notes are on the crystal's structure and ground state.", "The magnetic order is undecided, since the lowest states are too close to rank with confidence. DFT often gives a metal weak moments that the real one lacks, so this one's may not be real.", "In its magnetic order, a distortion shifts atoms by up to 0.01 Å, which is averaged out in the structure that is given."]}, "run_times": {"this_property": ["Our DFT code, r²SCAN single point with Bader charges (26 atoms, 192 k-points, spin-polarised): 15 min on 16 vCPUs (Intel Xeon)."]}}